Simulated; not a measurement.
{"formula": "Pb4ZnTiNb2O12", "space_group": "Pm", "property": "electric field gradients and quadrupole couplings", "method": {"name": "r²SCAN", "program": "dft", "known_error": "In our tests on 74 crystals, 83 quadrupole couplings of various elements lay typically 10% from the measured ones, and within 25% four times in five, though small ones can be far off."}, "notes": ["The gradients are for atoms at rest. Vzz is the tensor's principal value of largest size. A coupling is the size of eQVzz/h, for the isotope's tabulated quadrupole moment Q (Stone, IAEA, INDC(NDS)-0833, 2021). A site's number counts its element's sites in the structure's order.", "Spin–orbit coupling is left out, which can move the gradients at and beside Pb. In our tests it moved some heavy elements' by next to nothing, and Bi's in Bi₂Se₃ by over half.", "We haven't compared a gradient at Pb1 and Pb2 with measurement, so the known error doesn't cover it.", "The remaining notes are on the crystal's structure and ground state.", "The gap in r²SCAN is typically 20 to 30% too narrow, by our tests."], "caution": "Some of these results are doubtful; see the notes after them.", "values": {"sites": {"Pb1": {"Vzz_1e21_V_per_m2": -38.6, "asymmetry": 0.39}, "Pb2": {"Vzz_1e21_V_per_m2": -9.97, "asymmetry": 0.55}, "Zn": {"Vzz_1e21_V_per_m2": 10.6, "asymmetry": 0.37, "isotope": "67Zn", "quadrupole_coupling_size_MHz": 31.4, "highest_NQR_line_MHz": 9.18}, "Ti": {"Vzz_1e21_V_per_m2": -2.12, "asymmetry": 0.67, "isotope": "49Ti", "quadrupole_coupling_size_MHz": 12.6, "highest_NQR_line_MHz": 2.58}, "Nb": {"Vzz_1e21_V_per_m2": 8.29, "asymmetry": 0.55, "Vzz_axis": "at 15° to its shortest bond (to O)", "isotope": "93Nb", "quadrupole_coupling_size_MHz": 64.2, "highest_NQR_line_MHz": 10.4}, "O1": {"Vzz_1e21_V_per_m2": 1.66, "asymmetry": 0.84, "isotope": "17O", "quadrupole_coupling_size_MHz": 1.03, "highest_NQR_line_MHz": 0.279}, "O2": {"Vzz_1e21_V_per_m2": 0.36, "asymmetry": 0.95, "isotope": "17O", "quadrupole_coupling_size_MHz": 0.223, "highest_NQR_line_MHz": 0.06}, "O3": {"Vzz_1e21_V_per_m2": 1.58, "asymmetry": 0.18, "isotope": "17O", "quadrupole_coupling_size_MHz": 0.977, "highest_NQR_line_MHz": 0.291}, "O4": {"Vzz_1e21_V_per_m2": 0.71, "asymmetry": 0.4, "isotope": "17O", "quadrupole_coupling_size_MHz": 0.438, "highest_NQR_line_MHz": 0.128}, "O5": {"Vzz_1e21_V_per_m2": 2.73, "asymmetry": 0.67, "isotope": "17O", "quadrupole_coupling_size_MHz": 1.69, "highest_NQR_line_MHz": 0.473}, "O6": {"Vzz_1e21_V_per_m2": -0.74, "asymmetry": 0.2, "isotope": "17O", "quadrupole_coupling_size_MHz": 0.459, "highest_NQR_line_MHz": 0.137}, "O7": {"Vzz_1e21_V_per_m2": 1.8, "asymmetry": 0.49, "isotope": "17O", "quadrupole_coupling_size_MHz": 1.11, "highest_NQR_line_MHz": 0.321}, "O8": {"Vzz_1e21_V_per_m2": 1.58, "asymmetry": 0.78, "isotope": "17O", "quadrupole_coupling_size_MHz": 0.98, "highest_NQR_line_MHz": 0.269}}}, "structure": {"cell": {"a": 3.93, "b": 16.385, "c": 4.219, "beta": 90.14}, "sites": [["Pb", "2c", 0, 0.1012, 0], ["Pb", "2c", 0.0468, 0.3831, 1.0008], ["Zn", "1a", 0.5329, 0, 0.4623], ["Ti", "1b", 0.5502, 0.5, 0.4526], ["Nb", "2c", 0.545, 0.2536, 0.4588], ["O", "1a", 0.0411, 0, 0.3863], ["O", "1a", 0.5677, 0, 0.9289], ["O", "1b", 0.0528, 0.5, 0.3681], ["O", "1b", 0.5533, 0.5, 0.8701], ["O", "2c", 0.0516, 0.2661, 0.3851], ["O", "2c", 0.552, 0.2609, 0.8917], ["O", "2c", 0.5542, 0.3821, 0.3643], ["O", "2c", 0.5624, 0.1413, 0.3931]], "relaxed_in": "r²SCAN", "starting_structure": "a calculated one from the Alexandria database"}, "ground_state": {"method": "r²SCAN", "program": "dft", "energy_above_hull_meV_per_atom": 32, "magnetic_order": "none"}, "notes_on_the_results": {"notes": ["By Löwdin's projections, Nb's d orbitals hold 3.07 electrons, and dxy + dx²−y² − (dxz + dyz)/2 − dz² is −0.02, with z along the axis of Vzz. These counts move charge from anions to cations, so they compare only between sites with like neighbours, and to about 0.03 electron. A positive imbalance makes Vzz more positive, but uneven p orbitals, which aren't counted, often outweigh it.", "Where the asymmetry is near 1, Vzz's sign and axis say little."]}, "run_times": {"this_property": ["r²SCAN single point with electric field gradients (20 atoms, 160 k-points): 26 s on 16 vCPUs (Intel Xeon).", "r²SCAN single point (20 atoms, 160 k-points): 44 s on 16 vCPUs (Intel Xeon).", "Together these used 19 vCPU-minutes."]}}